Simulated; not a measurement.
{"property": "binding energies and charge levels of a defect pair", "host": "zinc-blende BAs", "formula": "BAs", "space_group": "F-43m", "defect": "a vacancy of B next to an interstitial H", "symbol": "v_B–H_i", "method": "The defects' values and the gaps are calculated by DFT, and not measured. The main ones are the hybrid HSE06's, with r²SCAN's beside them where those were obtained. The program is the DFT code, a plane-wave PAW code, at 420 eV, with one mean-value k-point in each supercell. In every functional the cell is held at r²SCAN's lattice, and the host's sites and the distances between them are r²SCAN's. At each charge r²SCAN relaxed many starts in the small cell (sites, bonds made or broken, spins and random moves), and the best of those in the main cell. HSE06 then relaxed the best few at the charges that might be stable, with further starts where a carrier might settle on one atom. In the main cell the lowest states' energies add r²SCAN's change from that k-point to a 2×2×2 mesh. Charged cells have Kumagai and Oba's correction (Phys. Rev. B 89, 195205), by our own code, with the static permittivity. Band edges are the perfect crystal's in the same functional, a hybrid's from a coarse mesh plus r²SCAN's change to a fine one, and they aren't shifted to the measured gap. As a check of the size, r²SCAN's lowest structures were relaxed again in the large cell. There is no spin–orbit coupling, dispersion term or vibrational energy. Each run's spin is collinear and fixed. Open shells with no net spin were tried only on dangling bonds in a covalent crystal, or where some moments had turned over by themselves. Holes on separate anions were mostly tried only with parallel spins, so their net spin is undecided.", "known_error": "Against 60 measured levels of pairs, most of them in Si and none a deep one in an oxide, this method's HSE06 missed by 0.09 eV on average and by at most 0.42, so close levels or spins may be in the wrong order, and 14 of the 60 came out metastable or at or beyond a band's edge. Against 18 measured binding energies HSE06 missed by 0.21 eV on average and by at most 0.74, nearly always binding too strongly. Other functionals' values weren't checked against measurements. Levels in wide-gap oxides and nitrides are probably less sure, since they move with the share of exact exchange. The large cell moved about 95% of r²SCAN's levels and bindings by 0.09 eV or less, though it tends to move a layered host's further. Searching 61 defects again, with three times the random moves, found a lower state in HSE06 for 5 of them, by 0.2 to 0.5 eV, and at 7 of 183 stable charges.", "definitions": "The two parts are nearest neighbours of their kinds of site, and an interstitial lies beside its partner or on an atom beside it. A binding energy is the separate parts' energy less the pair's, so it's positive where they attract. At a fixed charge the parts share it in the cheapest way that their counted states allow, which may leave a hole (h⁺) or an electron (e⁻) to the crystal. At a given Fermi level each has its own stable charge, and electrons come and go at that level. A neutral defect is the lowest of its neutral state and its charged ones with their carriers given to the crystal, at the band's edge or self-trapped. Each charge has the lowest sites, shape and spin that were found for it, so a level may join states on unlike sites. Levels are thermodynamic. Stable charges, structures and unlabelled values are HSE06's. A level at or just beyond an edge is of a localised state, and may lie inside the real gap, above all where HSE06's is too narrow. Another functional's values are for the same charges, from its own valence band, and may lie outside its own gap. They're left out where no such state was obtained in it, or its lowest isn't counted. A state isn't counted if a carrier has over 30% of its weight spread on the far half of the atoms, so shallow, hydrogen-like levels are missing, and such a donor or acceptor shows as charged across the gap. Nor is one in which the host breaks down at an extreme charge, by joining its anions with more holes than the parts bring or by further atoms leaving their sites, though most that have a milder charge's shape do count, as do most pairs with v_O at +2. Such states weren't searched in full. A state's energy is its cell's less the perfect cell's, with its electrons exchanged at the valence band's top and no reservoir for its atoms. Its nearest atoms are in Å from its middle. An atom's moment is the spin in its share of the cell, which can be a neighbour's dangling bond's. A small v is a vacancy.", "notes_with_values_in_HSE06_unless_they_name_another_method": ["Some of these results are doubtful; see the notes after them."], "band_gap_eV": {"HSE06": 1.83, "r2SCAN": 1.38}, "binding_energies": {"at_fixed_charge": [{"reaction": "v_B(0) + H_i(0) → v_B–H_i(0)", "binding_eV": {"HSE06": 2.61, "r2SCAN": 2.49, "r2SCAN_in_the_large_cell": 2.5}}, {"reaction": "v_B(-1) + H_i(0) → v_B–H_i(-1)", "binding_eV": {"HSE06": 2.72, "r2SCAN": 2.59, "r2SCAN_in_the_large_cell": 2.55}}, {"reaction": "v_B(-1) + H_i(-1) → v_B–H_i(-2)", "binding_eV": {"HSE06": 2.61, "r2SCAN": 2.48, "r2SCAN_in_the_large_cell": 2.44}}], "by_fermi_level_in_HSE06": [{"fermi_level": "the valence band's top", "reaction": "v_B(0) + H_i(+1) + e⁻ → v_B–H_i(0)", "binding_eV": {"HSE06": 1.98}}, {"fermi_level": "mid-gap", "reaction": "v_B(-1) + H_i(0) → v_B–H_i(-1)", "binding_eV": {"HSE06": 2.72}}, {"fermi_level": "the conduction band's bottom", "reaction": "v_B(-3) + H_i(-1) → v_B–H_i(-2) + 2 e⁻", "binding_eV": {"HSE06": 1.63}}], "between_neutral_defects_in_HSE06": {"binding_eV": {"HSE06": 2.61}, "with_their_carriers_in_the_crystal": []}}, "stable_charges_in_HSE06": [0, -1, -2], "charge_transition_levels": [{"transition": "(0/-1)", "above_valence_band_eV": {"HSE06": 0.64, "r2SCAN": 0.38, "r2SCAN_in_the_large_cell": 0.4}, "below_conduction_band_in_HSE06_eV": 1.18}, {"transition": "(-1/-2)", "above_valence_band_eV": {"HSE06": 1.09, "r2SCAN": 0.86, "r2SCAN_in_the_large_cell": 0.88}, "below_conduction_band_in_HSE06_eV": 0.74}], "levels_at_or_just_beyond_an_edge_in_HSE06": [{"transition": "(+1/0)", "above_valence_band_eV": {"HSE06": -0.02, "r2SCAN": -0.09, "r2SCAN_in_the_large_cell": -0.03}, "below_conduction_band_in_HSE06_eV": 1.84}], "parts_alone": {"v_B": {"stable_charges_in_HSE06": [0, -1, -2, -3], "charge_transition_levels": [{"transition": "(0/-1)", "above_valence_band_eV": {"HSE06": 0.76, "r2SCAN": 0.48, "r2SCAN_in_the_large_cell": 0.46}, "below_conduction_band_in_HSE06_eV": 1.07}, {"transition": "(-1/-2)", "above_valence_band_eV": {"HSE06": 1.13, "r2SCAN": 0.86, "r2SCAN_in_the_large_cell": 0.89}, "below_conduction_band_in_HSE06_eV": 0.7}, {"transition": "(-2/-3)", "above_valence_band_eV": {"HSE06": 1.55, "r2SCAN": 1.31, "r2SCAN_in_the_large_cell": 1.31}, "below_conduction_band_in_HSE06_eV": 0.28}], "levels_at_or_just_beyond_an_edge_in_HSE06": [{"transition": "(+1/0)", "above_valence_band_eV": {"HSE06": -0.03, "r2SCAN": -0.1, "r2SCAN_in_the_large_cell": -0.04}, "below_conduction_band_in_HSE06_eV": 1.86}]}, "H_i": {"stable_charges_in_HSE06": [1, 0, -1], "charge_transition_levels": [{"transition": "(+1/0)", "above_valence_band_eV": {"HSE06": 0.63, "r2SCAN": 0.33, "r2SCAN_in_the_large_cell": 0.32}, "below_conduction_band_in_HSE06_eV": 1.19}, {"transition": "(0/-1)", "above_valence_band_eV": {"HSE06": 0.97, "r2SCAN": 0.76, "r2SCAN_in_the_large_cell": 0.77}, "below_conduction_band_in_HSE06_eV": 0.85}]}}, "states": [{"method": "HSE06, with r²SCAN's change to the finer mesh in its energy", "charge": 2, "stable_for_fermi_levels_eV": null, "net_spin_μB": 0, "structure": "One H lies between the sites, with 1 As at 1.49 Å. A 4-fold site of B is empty, 0.79 Å from the H.", "energy_eV": {"HSE06": 143.482}, "of_which_Kumagai_Oba_correction_eV": 0.354}, {"method": "HSE06, with r²SCAN's change to the finer mesh in its energy", "charge": 1, "stable_for_fermi_levels_eV": null, "net_spin_μB": 1, "structure": "One H lies between the sites, with 1 As at 1.49 Å. A 4-fold site of B is empty, 0.78 Å from the H. Its largest moments, in μB, are 0.28 on As and 0.27 on As.", "energy_eV": {"HSE06": 143.151}, "of_which_Kumagai_Oba_correction_eV": 0.07}, {"method": "HSE06, with r²SCAN's change to the finer mesh in its energy", "charge": 0, "stable_for_fermi_levels_eV": [0.0, 0.64], "net_spin_μB": 2, "structure": "One H lies between the sites, with 1 As at 1.50 Å. A 4-fold site of B is empty, 0.77 Å from the H. Its largest moments, in μB, are 0.32 on As, 0.32 on As, 0.32 on As and 0.11 on H.", "energy_eV": {"HSE06": 143.134}, "of_which_Kumagai_Oba_correction_eV": 0, "nearest_atoms": ["H -0.22 -0.22 0.22", "As -1.09 -1.09 1.09", "As -0.95 1.45 -1.45", "As 1.45 -0.95 -1.45", "As 1.45 1.45 0.95", "B 0.21 -2.21 2.21", "B -2.21 0.21 2.21", "B -2.21 -2.21 -0.21"], "next_state_found": {"method": "HSE06, with r²SCAN's change to the finer mesh in its energy", "higher_by_eV": {"HSE06": 0.21}, "net_spin_μB": 0, "structure": "One H lies between the sites, with 1 As at 1.56 Å. A 4-fold site of B is empty, 0.84 Å from the H."}}, {"method": "HSE06, with r²SCAN's change to the finer mesh in its energy", "charge": -1, "stable_for_fermi_levels_eV": [0.64, 1.09], "net_spin_μB": 1, "structure": "One H lies between the sites, with 1 As at 1.56 Å. A 4-fold site of B is empty, 0.82 Å from the H. Its largest moments, in μB, are 0.24 on As and 0.24 on As.", "energy_eV": {"HSE06": 143.778}, "of_which_Kumagai_Oba_correction_eV": 0.18, "nearest_atoms": ["H 0.11 -0.38 -0.11", "As 1.14 -0.91 -1.14", "As -1.29 -0.80 1.29", "As -1.26 1.61 -1.04", "As 1.05 1.61 1.26", "B 2.31 -2.06 0.10", "B -0.10 -2.06 -2.31"]}, {"method": "HSE06, with r²SCAN's change to the finer mesh in its energy", "charge": -2, "stable_for_fermi_levels_eV": [1.09, 1.83], "net_spin_μB": 0, "structure": "One H lies between the sites, with 1 As at 1.52 Å. A 4-fold site of B is empty, 0.68 Å from the H.", "energy_eV": {"HSE06": 144.865}, "of_which_Kumagai_Oba_correction_eV": 0.635, "nearest_atoms": ["H -0.18 -0.21 0.20", "As -1.09 -1.06 1.07", "As -0.99 1.37 -1.37", "As 1.35 -0.97 -1.37", "As 1.35 1.37 0.97", "B 0.18 -2.21 2.21", "B -2.23 -2.20 -0.20", "B -2.23 0.21 2.21"]}], "search": {"charges_tried": [-4, -3, -2, -1, 0, 1, 2, 3, 4], "r2SCAN_relaxations_in_the_small_cell": 473, "r2SCAN_relaxations_in_the_main_cell": 51, "HSE06_relaxations": 8}, "host_crystal": {"lattice": "relaxed in r²SCAN", "primitive_cell_Å": ["2.3919 -2.3919 0.0000", "-2.3919 0.0000 -2.3919", "2.3919 2.3919 0.0000"], "atoms_Å": ["B 0.0000 0.0000 0.0000", "As 1.1960 -1.1960 -1.1960"], "static_permittivity_in_r2SCAN_xx_yy_zz": [9.4, 9.4, 9.4], "supercells": {"small": {"atoms": 64, "nearest_image_Å": 9.6}, "main": {"atoms": 216, "nearest_image_Å": 14.4, "matrix": [[-3, 0, 3], [-3, 0, -3], [-3, -6, -3]], "k_point": [0.23, -0.23, -0.25]}, "large": {"atoms": 512, "nearest_image_Å": 19.1}}}, "notes_on_the_results": {"notes_with_values_in_HSE06_unless_they_name_another_method": ["v_B(-1) has another spin within 0.1 eV, so its spin is undecided."]}, "run_times": ["search of many r²SCAN relaxations, four at a time, in the small cell, 14 runs (63 to 65 atoms): 624 to 1,440 s each on 16 vCPUs (AMD EPYC).", "r²SCAN relaxation, in the main cell, 52 runs: 4 to 10 s each on one H100.", "HSE06 band edges, in the primitive cell (2 atoms): 8 s on 32 vCPUs (AMD EPYC).", "r²SCAN band edges, in the primitive cell, 2 runs (2 atoms): 6 to 22 s each on 32 vCPUs (AMD EPYC).", "HSE06 relaxation, in the main cell, 9 runs: 8 to 96 s each on one H100.", "r²SCAN single point, in the main cell on 2×2×2 k-points, 20 runs: 6 to 11 s each on one H100.", "r²SCAN single point, in the main cell, 8 runs: 3 to 6 s each on one H100.", "r²SCAN relaxation, in the large cell, 6 runs: 9 to 22 s each on one H100."]}